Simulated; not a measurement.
{"formula": "Na2HgThS4", "space_group": "P2/m", "property": "band gap", "method": {"name": "HSE06, without phonons or spin–orbit coupling, but for the values that name the coupling", "program": "dft", "known_error": "In our tests on 150 semiconductors to which it gave 1 to 4 eV, HSE06 missed the measured gap by 0.3 eV on average, and was up to about 1 eV too narrow in ionic ones."}, "notes": ["The change that spin–orbit coupling makes to the gap is from HSE06 made self-consistent with it.", "Coordinates of k are in the reciprocal axes of the conventional cell."], "structure": {"cell": {"a": 6.95, "b": 4.053, "c": 7.19, "beta": 111.26}, "sites": [["Na", "1a", 0, 0, 0], ["Na", "1e", 0.5, 0.5, 0], ["Hg", "1f", 0, 0.5, 0.5], ["Th", "1g", 0.5, 0, 0.5], ["S", "2m", 0.2368, 0, 0.7189], ["S", "2n", 0.2721, 0.5, 0.2511]], "relaxed_in": "r²SCAN", "starting_structure": "a calculated one from the Alexandria database"}, "values": {"band_gap_eV": 1.98, "gap_type": "indirect", "valence_top_at": "zone-boundary point k = (0.5, 0, −0.5)", "conduction_bottom_at": "Γ", "least_direct_gap_eV": 2.16, "least_direct_gap_at": "Γ", "band_gap_with_spin_orbit_eV": 1.96, "least_direct_gap_with_spin_orbit_eV": 2.14}, "ground_state": {"method": "r²SCAN", "program": "dft", "energy_above_hull_meV_per_atom": 73, "band_gap_eV": 1.51, "band_gap_with_spin_orbit_eV": 1.5, "magnetic_order": "none"}, "run_times": {"this_property": ["HSE06 single point with band energies, 2 runs (8 atoms): 8 s (24 k-points, bands at 1 k-point) and 15 s (54 k-points, bands at 6 k-points) on 16 vCPUs (Intel Xeon).", "HSE06+SOC single point with band energies (8 atoms, 24 k-points, bands at 1 k-point): 70 s on 16 vCPUs (Intel Xeon).", "Together these used 25 vCPU-minutes."]}}